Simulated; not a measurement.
{"formula": "Rb2ZrF6", "space_group": "P-3m1", "property": "the electronic and static permittivities, Born charges and optical vibrations at Γ", "method": {"name": "the dielectric response, starting from the crystal as relaxed in revPBE+D3", "program": "our DFT code", "run_in": "revPBE+D3", "as_run": ["Our DFT code calculated the response to a field and the vibrations at Γ by perturbation theory in revPBE+D3, for the relaxed crystal."], "by_quantity": ["birefringence: revPBE+D3, of the electrons alone, at long wavelengths; in size", "refractive index: revPBE+D3, of the electrons alone, at long wavelengths"], "in_general": "Perturbation theory gives the electronic permittivity and, except in most magnets, the Born charges. Where it can't take the ground state's functional, another stands in. Harmonic vibrations give the ions' part. Against measurements, r²SCAN's electronic permittivity was typically 5% off (HSE06's 2%), at worst 31% high or 66% low, and the top frequency 3%. Across 120 crystals, r²SCAN's static permittivity was typically 4% off below 20, and 21% above. Our DFT code gives the electrons' response and force constants. A repeat uses VASP. Our own scripts take slopes where runs give only forces or Berry phases, impose symmetry and sum rules, find the modes, and apply Gonze and Lee's formulas."}, "notes": ["Our DFT code calculated the response to a field and the vibrations at Γ by perturbation theory in revPBE+D3, for the relaxed crystal."], "values": {"electronic_permittivity": 2.13, "static_permittivity": 9.0, "refractive_index": 1.458, "birefringence": 0.017, "lowest_optical_vibration_at_Γ_in_cm⁻¹": 23, "highest_vibration_at_Γ_without_the_longitudinal_shift_in_cm⁻¹": 552, "highest_vibration_at_Γ_with_the_longitudinal_shift_in_cm⁻¹": 552}, "structure": {"cell": {"a": 6.271, "c": 4.936}, "sites": [["Rb", "2d", "1/3", "2/3", 0.3087], ["Zr", "1a", 0, 0, 0], ["F", "6i", 0.1564, 0.8436, 0.7738]], "relaxed_in": "revPBE+D3", "starting_structure": "a measured one from the Crystallography Open Database"}, "notes_on_the_results": {"notes": ["Electronic permittivity ε∞, with the ions held: 2.14 in the plane of a and b and 2.09 along c, with a mean of 2.13. Well below the gap and above the vibrations, the mean gives a refractive index of 1.458, and the birefringence is 0.017, with the lower index for a field along c.", "Born charges in e, as means over directions: Rb +1.27, Zr +4.23, F −1.13 (principal values −1.85, −0.79 and −0.75).", "Static permittivity, with the ions free and the cell held: 8.92 in the plane of a and b and 9.23 along c, with a mean of 9.02. Of the 6.90 that the ions add to the mean, 3.69 comes from the vibration at 75 cm⁻¹ (kinetic energy 54% Rb, 34% F and 13% Zr) and 1.77 from that at 67 cm⁻¹ (54% Rb, 29% F and 17% Zr). The polar vibrations' mean frequency, weighted by what each adds and taken over inverse squares, is 80 cm⁻¹.", "Optical vibrations at Γ, without the longitudinal shift, in cm⁻¹: 23, 61, 67 (×2), 67*, 75* (×2), 77 (×2), 138* (×2), 142, 170*, 213* (×2), 227 (×2), 244, 436 (×2), 464*, 472* (×2), 552. Those marked * are infrared-active. The lowest one's kinetic energy is 100% F, and the highest one's 100% F. With the field that a long polar wave brings, the highest frequency in any direction is 552 cm⁻¹, and that vibration's kinetic energy is 68% F and 32% Zr."]}, "run_times": {"this_calculation": ["Our DFT code, revPBE+D3 DFPT Γ-point phonons, permittivity and Born charges with their ground state (9 atoms, 80 k-points): 58 s on 4 vCPUs (AMD EPYC)."]}}